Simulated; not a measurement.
{"material": "Al0.75Sc0.25N with La on 8.33% of the cation sites, as a (0001) film at -1% biaxial strain", "series": ["Wurtzites with 4 La on cation sites, in a cell of 48 formula units, as a film at -1% strain: the host changes", "Al0.75Sc0.25N with 4 X on cation sites, in a cell of 48 formula units, as a film at -1% strain: the element X changes", "Al0.75Sc0.25N with 4 La on cation sites, in a cell of 48 formula units, as a film: the strain changes", "Al0.75Sc0.25N with n La on cation sites, in a cell of 48 formula units, as a film at -1% strain: the number n changes"], "method": "Plane-wave PAW DFT in our DFT code, with static nuclei, in a neutral periodic cell of 48 formula units, Al32Sc12La4N48. Structures were searched with the learned potential PET-MAD, which also proposed the steps, and relaxed on r²SCAN+rVV10's forces at the k-point (¼, ¼, ¼). Values in r²SCAN, PBEsol and LDA are each relaxed again in that functional, on its own lattice, and HSE06's are single points on the r²SCAN+rVV10 structures. Energies, gaps and charges are taken on four k-points that include Γ, after a search for lower electronic states, which also tries spin in the main method, and in the others if the gap is narrow. A gap is between the last filled and the first empty level there, a defect's included. The smooth cutoff is centred at 570 eV, or 510 eV in HSE06. The film is a bulk cell with no surfaces, whose plane is held at this strain from the same composition's stress-free wurtzite phase (positive is tensile). Its height is free. The cations are in one fixed quasi-random arrangement. Coordinations are Hoppe's effective ones, with their weighted bond lengths. The layered structure is the wurtzite's own cell, relaxed with each column's mean buckling held at zero, so it needn't be a minimum. Two cells' levels are lined up by the mean electrostatic potential at their N atoms. There is no vibrational, surface or interface energy.", "known_errors": ["The checks against measurements give mean differences, for r²SCAN+rVV10 unless another method is named. Our marks were set beforehand. A value's is in brackets, and changes between compositions or stresses have to be within 50% of their size, with 80% going the right way.", "The lattice constant a, against AlScN and GaScN films: 0.8% off on 13 values (mark 1%); the changes are 31% off; 9 of 9 go the right way. This met our marks.", "The ratio c/a, against AlScN, AlBN, GaScN and ZnMgO films: 0.9% off on 20 values (mark 1.5%); the changes are 33% off; 12 of 12 go the right way. This met our marks.", "The HSE06 gap, against AlScN, AlBN, AlYN and ZnMgO films: 12% off on 13 values (mark 10%); the changes are 39% off; 7 of 8 go the right way. This missed our marks.", "The dopant's share past which rock salt is lower than wurtzite, against where it first appears in films: 33% off on 4 values (mark 25%). This missed our marks. It's 49% against 35 to 40% in AlScN, 37% against 58% in ZnMgO, and 19% against 30% in AlCrN.", "Other dopants weren't checked, nor the effects of vacancies or strain.", "VASP's r²SCAN+rVV10 differs by 1% on 7 energies (of 339 meV per formula unit on average).", "In undoped crystals, on 33 energies (of 350 meV per formula unit on average), the differences from the RPA are 3% for r²SCAN+rVV10, 5% for r²SCAN, 9% for PBEsol, 6% for LDA and 4% for HSE06.", "A doped cell's stress-free phases are searched twice, the second time harder. So a lower form may remain.", "Another quasi-random arrangement of the dopants changed 36 energies between phases by 5% on average, and 27 meV per formula unit at most."], "energy_over_the_wurtzite_phase_meV_per_formula_unit": {"layered hexagonal (held flat)": {"r²SCAN+rVV10": 408.5, "r²SCAN": 409.3, "PBEsol": 356.3, "LDA": 360.0, "HSE06": 401.9, "methods_agree_on_the_sign": "yes"}}, "lowest_of_these": {"r²SCAN+rVV10": "wurtzite", "r²SCAN": "wurtzite", "PBEsol": "wurtzite", "LDA": "wurtzite", "HSE06": "wurtzite"}, "changes": {"from": "Al0.75Sc0.25N with La on 8.33% of the cation sites, as a (0001) film at 0% biaxial strain", "the layered hexagonal (held flat) phase's energy over the wurtzite phase's, in meV per formula unit": {"r²SCAN+rVV10": 66.0, "r²SCAN": 63.1, "PBEsol": 60.7, "LDA": 60.0, "HSE06": 65.0, "methods_agree_on_the_sign": "yes"}, "the wurtzite phase's gap, in eV": {"r²SCAN+rVV10": 0.04, "r²SCAN": 0.04, "PBEsol": 0.05, "LDA": 0.05, "HSE06": 0.05, "methods_agree_on_the_sign": "yes"}, "the wurtzite phase's last filled and first empty levels, in eV": {"HSE06": [-0.02, 0.03]}}, "phases": {"wurtzite": {"search": "PET-MAD relaxed 17 starts, of which 17 kept this phase, and r²SCAN+rVV10 refined 1.", "r²SCAN+rVV10": {"a_A": 3.259, "c_A": 5.143, "c_over_a": 1.578, "mean_u": 0.3887, "least_and_most_buckling_of_a_column_A": [0.23, 0.71], "volume_per_cation_site_A3": 23.65, "by_element": {"Al": {"coordination": 4.0, "bond_A": 1.905, "bader_charge_e": 2.49}, "La": {"coordination": 4.0, "bond_A": 2.314, "bader_charge_e": 1.79}, "Sc": {"coordination": 3.9, "bond_A": 2.084, "bader_charge_e": 1.88}, "N": {"coordination": 3.6, "bond_A": 1.943, "bader_charge_e": -2.28}}, "mean_stress_in_the_plane_GPa": -3.0}, "r²SCAN": {"a_A": 3.263, "c_A": 5.156}, "PBEsol": {"a_A": 3.264, "c_A": 5.13}, "LDA": {"a_A": 3.239, "c_A": 5.082}, "gap_eV": {"r²SCAN+rVV10": 2.98, "r²SCAN": 3.01, "PBEsol": 2.6, "LDA": 2.54, "HSE06": 3.82}}, "layered hexagonal (held flat)": {"r²SCAN+rVV10": {"a_A": 3.259, "c_A": 4.795, "c_over_a": 1.471, "mean_u": 0.5, "least_and_most_buckling_of_a_column_A": [0.0, 0.0], "volume_per_cation_site_A3": 22.05, "by_element": {"Al": {"coordination": 3.3, "bond_A": 1.831, "bader_charge_e": 2.5}, "La": {"coordination": 4.0, "bond_A": 2.25, "bader_charge_e": 1.73}, "Sc": {"coordination": 3.8, "bond_A": 2.023, "bader_charge_e": 1.85}, "N": {"coordination": 3.1, "bond_A": 1.87, "bader_charge_e": -2.27}}, "mean_stress_in_the_plane_GPa": -27.6}, "r²SCAN": {"a_A": 3.263, "c_A": 4.855}, "PBEsol": {"a_A": 3.264, "c_A": 4.655}, "LDA": {"a_A": 3.239, "c_A": 4.592}, "gap_eV": {"r²SCAN+rVV10": 1.87, "r²SCAN": 1.85, "PBEsol": 1.41, "LDA": 1.36, "HSE06": 2.62}, "last_filled_and_first_empty_levels'_shifts_from_the_wurtzite_phase_eV": {"HSE06": [0.67, -0.53]}}}, "r²SCAN+rVV10_structure_of_the_wurtzite_phase": {"cell_A": [[9.777, 0.0, 0.0], [0.0, 11.289, 0.0], [0.0, 0.0, 10.287]], "fractional_positions": {"Al": "0.0008 0.0040 0.9974; 0.1588 0.2462 0.0179; 0.9999 0.1572 0.2539; 0.1637 0.4039 0.2538; 0.9938 0.9953 0.4978; 0.1571 0.2425 0.4948; 0.9978 0.1456 0.7462; 0.0008 0.4947 0.0255; 0.1649 0.9284 0.2539; 0.9976 0.4988 0.5063; 0.1623 0.7537 0.5182; 0.9907 0.6706 0.7474; 0.1611 0.9184 0.7441; 0.3357 0.1743 0.2631; 0.5051 0.4088 0.2700; 0.5097 0.2434 0.5000; 0.3279 0.4931 0.0254; 0.5001 0.7649 0.9957; 0.5073 0.9265 0.2549; 0.5059 0.7573 0.5019; 0.4998 0.9166 0.7429; 0.8404 0.2375 0.0135; 0.6653 0.1624 0.2567; 0.6730 0.9962 0.5012; 0.8353 0.2349 0.4975; 0.6734 0.1519 0.7434; 0.8317 0.7643 0.9889; 0.8281 0.9293 0.2476; 0.6725 0.5055 0.5038; 0.8348 0.7541 0.5137; 0.6693 0.6881 0.7419; 0.8379 0.9176 0.7472", "La": "0.1783 0.4075 0.7648; 0.0055 0.6893 0.2545; 0.8333 0.3988 0.7542; 0.6544 0.5151 0.9934", "Sc": "0.1639 0.7529 0.9720; 0.3207 0.9984 0.0131; 0.4947 0.2485 0.9960; 0.3324 0.9941 0.4779; 0.3313 0.1516 0.7383; 0.4992 0.4158 0.7209; 0.3396 0.6818 0.2332; 0.3300 0.5045 0.4700; 0.3474 0.6714 0.7463; 0.6693 0.9973 0.9899; 0.8331 0.4048 0.2515; 0.6644 0.6822 0.2574", "N": "0.0008 0.0000 0.1876; 0.1646 0.2393 0.2032; 0.9982 0.1560 0.4360; 0.1483 0.4055 0.4434; 0.9987 0.9894 0.6827; 0.1497 0.2202 0.6747; 0.0011 0.1668 0.9402; 0.1640 0.4145 0.9938; 0.0100 0.4911 0.2074; 0.1902 0.7877 0.1641; 0.9993 0.6677 0.4780; 0.1443 0.9059 0.4362; 0.0029 0.5178 0.6873; 0.1571 0.7543 0.7099; 0.9781 0.6535 0.9460; 0.1531 0.9299 0.9250; 0.3357 0.0094 0.2280; 0.5031 0.2502 0.2063; 0.3350 0.1810 0.4479; 0.5177 0.4084 0.4565; 0.3311 0.9784 0.6820; 0.5171 0.2333 0.6843; 0.3133 0.1696 0.9453; 0.4582 0.4123 0.9242; 0.3368 0.4862 0.2186; 0.5048 0.7756 0.1789; 0.3312 0.6933 0.4443; 0.5208 0.9128 0.4370; 0.3416 0.5136 0.6632; 0.5132 0.7635 0.6821; 0.3514 0.6543 0.9622; 0.4861 0.9183 0.9277; 0.6638 0.0072 0.1952; 0.8335 0.2250 0.1976; 0.6687 0.1587 0.4413; 0.8329 0.4092 0.4683; 0.6680 0.9913 0.6925; 0.8372 0.2077 0.6761; 0.6816 0.1737 0.9292; 0.8515 0.4001 0.9926; 0.6545 0.5020 0.2214; 0.8152 0.7789 0.1702; 0.6727 0.6714 0.4582; 0.8333 0.9139 0.4378; 0.6594 0.5276 0.6935; 0.8355 0.7590 0.6954; 0.6644 0.7097 0.9252; 0.8513 0.9212 0.9304"}}, "run_times": ["one phase's search with PET-MAD, and its r²SCAN+rVV10 relaxations in our DFT code, 2 runs (96 atoms): 236 to 328 s each on 4 vCPUs (AMD EPYC).", "one phase's r²SCAN+rVV10 relaxations in our DFT code as a clamped film, with starts and steps from PET-MAD (96 atoms): 148 s on 8 vCPUs (Intel Xeon).", "one route's r²SCAN+rVV10 relaxations and elastic bands in our DFT code, with starts and steps from PET-MAD (96 atoms): 1,541 s on 8 vCPUs (Intel Xeon).", "r²SCAN+rVV10 single points in our DFT code, with a search for lower electronic states and Bader charges (96 atoms): 534 s on 8 vCPUs (AMD EPYC).", "the phases, bands and saddle relaxed again in r²SCAN, in our DFT code, with steps from PET-MAD (96 atoms): 1,828 s on 8 vCPUs (Intel Xeon).", "r²SCAN single points in our DFT code, with a search for lower electronic states (96 atoms): 207 s on 8 vCPUs (AMD EPYC).", "the phases, bands and saddle relaxed again in PBEsol, in our DFT code, with steps from PET-MAD (96 atoms): 785 s on 8 vCPUs (AMD EPYC).", "PBEsol single points in our DFT code, with a search for lower electronic states (96 atoms): 73 s on 8 vCPUs (Intel Xeon).", "the phases, bands and saddle relaxed again in LDA, in our DFT code, with steps from PET-MAD (96 atoms): 1,126 s on 8 vCPUs (AMD EPYC).", "LDA single points in our DFT code, with a search for lower electronic states (96 atoms): 68 s on 8 vCPUs (Intel Xeon).", "HSE06 single points in our DFT code, with a search for lower electronic states (96 atoms): 508 s on 16 vCPUs (AMD EPYC 9R45)."]}